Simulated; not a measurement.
{"formula": "SmPS", "space_group": "Pnma", "property": "electric field gradients and quadrupole couplings", "method": {"name": "r²SCAN", "program": "our DFT code", "known_error": "In our tests on 74 crystals, 83 quadrupole couplings of various elements lay typically 10% from the measured ones, and within 25% four times in five, though small ones can be far off."}, "notes": ["The gradients are for atoms at rest. Vzz is the tensor's principal value of largest size. A coupling is the size of eQVzz/h, for the isotope's tabulated quadrupole moment Q (Stone, IAEA, INDC(NDS)-0833, 2021). A site's number counts its element's sites in the structure's order.", "Any hyperfine field from the 4f moments of Sm is left out.", "The remaining notes are on the crystal's structure and ground state.", "Sm is calculated as trivalent, with its 4f electrons held in the core, so their moment and levels are left out. Its PAW file is pslibrary's, regenerated with an added f projector that was set by agreement with VASP.", "Sm's empty 4f level may really lie below the conduction band, and narrow the gap."], "caution": "Some of these results are doubtful; see the notes after them.", "values": {"sites": {"Sm1": {"Vzz_1e21_V_per_m2": null}, "Sm2": {"Vzz_1e21_V_per_m2": null}, "P": {"Vzz_1e21_V_per_m2": -11.2, "asymmetry": 0.64}, "S1": {"Vzz_1e21_V_per_m2": -2.29, "asymmetry": 0.13, "Vzz_axis": "along c (towards a neighbouring Sm)", "isotope": "33S", "quadrupole_coupling_size_MHz": 3.84, "highest_NQR_line_MHz": 1.92}, "S2": {"Vzz_1e21_V_per_m2": -1.95, "asymmetry": 0.84, "Vzz_axis": "towards a neighbouring Sm", "isotope": "33S", "quadrupole_coupling_size_MHz": 3.28, "highest_NQR_line_MHz": 1.82}}}, "structure": {"cell": {"a": 5.498, "b": 5.44, "c": 16.996}, "sites": [["Sm", "4c", 0.0151, 0.25, 0.1475], ["Sm", "4c", 0.4839, 0.25, 0.8623], ["P", "8d", 0.1988, 0.5424, 0.9972], ["S", "4c", 0.0112, 0.25, 0.3169], ["S", "4c", 0.4852, 0.25, 0.6892]], "relaxed_in": "r²SCAN", "starting_structure": "a calculated one from the Materials Project"}, "ground_state": {"method": "r²SCAN", "program": "our DFT code", "energy_above_hull_meV_per_atom": 0, "magnetic_order_without_4f_moments": "none"}, "notes_on_the_results": {"notes": ["In 10²¹ V/m², Vzz comes out as +6.72 (asymmetry 0.11) at Sm1 and +6.43 (asymmetry 0.60) at Sm2. That isn't given as a value, since the 4f electrons are frozen as a round shell, which leaves out their own gradient.", "By Löwdin's projections, S1's p orbital along the axis of Vzz holds 1.63 electrons, and the two across it 1.56 each on average; S2's p orbital along the axis of Vzz holds 1.63 electrons, and the two across it 1.57 each on average. These counts move charge from anions to cations, so they compare only between sites with like neighbours, and to about 0.03 electron. In our tests an imbalance of under 0.2 electron followed the gradient poorly.", "Where the asymmetry is near 1, Vzz's sign and axis say little.", "The remaining notes are on the crystal's structure and ground state.", "Learned potentials relaxed some other structures of this formula and put them higher, and DFT didn't calculate them, so one may still be lower.", "At its size, the gap in r²SCAN is typically 20 to 40% too narrow, by our tests, and can be under half the real one."]}, "run_times": {"this_property": ["Our DFT code, r²SCAN single point with electric field gradients (24 atoms, 100 k-points): 12 s on 16 vCPUs (AMD EPYC).", "Our DFT code, r²SCAN single point (24 atoms, 100 k-points): 11 s on 16 vCPUs (AMD EPYC).", "Together these used 6.1 vCPU-minutes."]}}